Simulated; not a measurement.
{"formula": "Mg2Pd4SnSb", "space_group": "R-3m", "property": "orbital make-up of the electronic states", "method": {"name": "r²SCAN, with Löwdin's projections of the states", "program": "our DFT code", "known_error": "In our tests on 61 crystals, our DFT code and VASP agreed within 0.05 eV on a centre and 1 point on a share nine times in ten, but another choice of orbitals often changes a share by 10 to 60% of itself, and typically moves a centre by 0.1 eV, or by 0.3 for an early metal's d and 0.7 for a metal's p."}, "notes": ["Our DFT code projects the states on free atoms' orbitals, made orthogonal by Löwdin's method, and our own script averages over energy, so counts and shares are approximate.", "A shell's centre is the mean energy of the middle 80% of its filled states, over all its element's atoms, and its marks are the means around their 10% and 90% points. Its count includes its share of the bonds, so a formally empty shell has one too.", "Energies are from the Fermi level, and states are counted down to −12 eV, or −17 for Sn 5s, Sn 5p, Sb 5s and Sb 5p. A shell may have gaps between its marks, so its centre is a mean and needn't be a level. Weight in a distant band can pull a mark far out, and the centre too.", "Densities of states are of both spins, and are converged to about 5%, except beside narrow peaks and in dips. Those at the Fermi level are averaged over about 0.1 eV, so beside a steep edge they take in its tail.", "The rest of the states lies in shells that aren't named, such as most elements' outer s, or in no orbital, as between the atoms. Most metals' empty p shells aren't projected on, so their neighbours' counts and shares take in part of that weight.", "These states are calculated without spin–orbit coupling, which would split Sb 5p and Sn 5p."], "structure": {"cell": {"a": 4.566, "c": 22.446}, "sites": [["Mg", "6c", 0, 0, 0.2507], ["Pd", "6c", 0, 0, 0.1241], ["Pd", "6c", 0, 0, 0.3742], ["Sn", "3a", 0, 0, 0], ["Sb", "3b", 0, 0, 0.5]], "relaxed_in": "r²SCAN", "starting_structure": "a calculated one from the Alexandria database"}, "values": {"filled_shells": {"Pd 4d": {"electrons_per_atom": 9.5, "centre_eV": -3.39, "lower_mark_eV": -5.0, "upper_mark_eV": -1.9}, "Sn 5s": {"electrons_per_atom": 1.4, "centre_eV": -8.36, "lower_mark_eV": -9.6, "upper_mark_eV": -2.5}, "Sn 5p": {"electrons_per_atom": 3.2, "centre_eV": -3.72, "lower_mark_eV": -6.1, "upper_mark_eV": -0.5}, "Sb 5s": {"electrons_per_atom": 1.6, "centre_eV": -10.21, "lower_mark_eV": -11.4, "upper_mark_eV": -2.7}, "Sb 5p": {"electrons_per_atom": 3.8, "centre_eV": -4.22, "lower_mark_eV": -6.4, "upper_mark_eV": -0.7}}, "states_at_the_fermi_level_per_eV_per_atom": 0.34, "mean_states_per_eV_per_atom_in_ranges_from_the_fermi_level": {"−1.5 to 0 eV": 0.48, "−0.3 to 0 eV": 0.37, "0 to 0.3 eV": 0.31, "0 to 1.5 eV": 0.23}, "shares_at_the_fermi_level_percent": {"Pd 4d": 33, "Sn 5p": 22, "Sb 5p": 17, "Sb 5s": 4, "Sn 5s": 4, "the rest": 21}, "states_at_the_fermi_level_per_eV_per_atom_of_its_element": {"Pd 4d": 0.22, "Sn 5s": 0.1, "Sn 5p": 0.59, "Sb 5s": 0.12, "Sb 5p": 0.45}}, "ground_state": {"method": "r²SCAN", "program": "our DFT code", "energy_above_hull_meV_per_atom": 25, "magnetic_order": "none"}, "notes_on_the_results": {"notes": ["Within 1.5 eV of the Fermi level the density of states, per eV and atom and averaged over about 0.1 eV, is highest (0.82) at −1.15 eV. It stays above half of that from −1.33 to −0.73 eV. Within 1.5 eV of the Fermi level it is lowest (0.12) at the upper end of that range."]}, "run_times": {"this_property": ["Our DFT code, r²SCAN single point with density of states (8 atoms, 9×9×9 k-mesh, 17×17×17 k-mesh for the density of states): 26 s on 16 vCPUs (AMD EPYC)."]}}